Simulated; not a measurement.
{"material": "R3m NiS(11-20) on Pm-3n Nb₃Sn(100)", "family": "joints between two conductors", "design": {"substrate": "Nb3Sn", "film": "NiS", "fit": 1}, "method": "One abrupt interface between two stoichiometric slabs in vacuum, at 0 K, with the film strained to the substrate. Indices are on the axes of each space group's standard setting. Each crystal was relaxed beforehand in r²SCAN+rVV10 in VASP. The learned potential PET-MAD ranked its faces and endings, and with D3 chose the arrangement, and but for magnetic metals and some other magnets set the film's thinning and inner displacements and each slab's far face, which DFT holds as they are. r²SCAN+rVV10 in our DFT code (PAW, 480 eV, dipole correction) relaxed up to 6 Å on each side of the interface, and the same atoms of each slab alone, for up to three pairs of endings. The values are those of the pair with the highest work of separation less the cost of its two cuts, which is the potential's less what the bare slabs gain in DFT.", "check_against_measurements": {"summary": "The works were compared with published values for 30 pairs. The 6 pairs of solid elements, whose values rest on estimated surface energies, were 0.27 J/m² off (root mean square), but the 24 of a metal on a carbide, nitride or boride, mostly measured as liquid drops and then raised by 28% (the median by which the solid metals' calculated surface energies exceed their liquids' measured surface tensions), were 1.3 J/m² too high on average, and their differences hardly beat predicting none (1.15 against 1.26 J/m²). The work functions of 41 faces, nearly all of elements, were 0.31 eV off, and 0.11 eV too low on average. Works between other compounds, and the distance, are unchecked. About a fifth of the library was added after this comparison: most of its magnets, ordered alloys and semimetals, every crystal of over 24 atoms, and those with Pr, Nd or a noble gas.", "properties": {"work of separation": {"bar": "missed, with an error in a change of 1.18 J/m², against a bar of 0.45 and 1.44 for predicting no change", "least_change_taken_as_resolved": "1.45 J/m²"}, "contact potential": {"bar": "missed, with an error in a change of 0.41 eV, against a bar of 0.30 and 0.82 for predicting no change", "least_change_taken_as_resolved": "0.45 eV"}}}, "warnings": ["Nothing tests how far the two crystals would react in time, or whether this interface could be grown. Other faces, endings or oxygen contents can give very different values."], "caution": "Some of these results are doubtful; see the notes after them.", "substrate": {"formula": "Nb3Sn", "space_group": "Pm-3n", "lattice_lengths_A": [5.291, 5.291, 5.291], "face": "(100)", "cells_in_the_ending": 1, "outer_planes_before_relaxing": "Nb, Nb₂Sn at 1.3 Å, Nb at 2.6 Å", "on_the_relaxed_bare_face": "each element's outermost atom lies at a depth of 0.0 Å for Nb and 1.0 Å for Sn", "bare_work_function_eV": 3.69}, "film": {"formula": "NiS", "space_group": "R3m", "lattice_lengths_A": [9.471, 9.471, 3.118], "face": "(11-20)", "cells_in_the_ending": 1, "outer_planes_before_relaxing": "Ni, S at 0.3 Å, S at 1.9 Å, Ni at 2.2 Å", "on_the_relaxed_bare_face": "each element's outermost atom lies at a depth of 0.0 Å for S and 0.5 Å for Ni", "note": "The lattice lengths are the unstrained crystal's, and the bare levels the strained film's.", "bare_work_function_eV": 5.73}, "fit": "5 cells of NiS(11-20) on 3 of Nb₃Sn(100), with [1-105] along [011], in 84.0 Å² and 150 atoms; the film is strained by +1.8% and −3.2% in the plane and +0.5% along its normal", "values": {"work_of_separation_J_per_m2": 3.79, "shortest_distance_across_A": 2.41, "contact_potential_eV": 2.04}, "standard_errors": {"work_of_separation_J_per_m2": 0.06, "contact_potential_eV": 0.05}, "definitions": {"work_of_separation_J_per_m2": "The energy to part the interface into two relaxed slabs, with the film still strained.", "shortest_distance_across_A": "The shortest distance between an atom of the substrate and one of the film.", "contact_potential_eV": "The film's work function less the substrate's, on the bare faces that join.", "standard_errors": "Rough allowances for tied endings, a field in a slab, charge in r²SCAN's bands or a semimetal's gap on the k-mesh. They aren't statistical, and leave out the method's own error."}, "search": ["the learned potential PET-MAD, with D3's dispersion, relaxed 96 placings of 6 pairs of endings, and has a work of separation of 3.90 J/m² for this one", "Nb₃Sn ends, before relaxing and in one cell of its face, in Nb, Nb₂Sn at 1.3 Å, Nb at 2.6 Å", "NiS ends, before relaxing and in one cell of its face, in Ni, S at 0.3 Å, S at 1.9 Å, Ni at 2.2 Å"], "other_endings": ["in the same DFT with NiS ending in NiS, Ni at 1.2 Å, S at 1.6 Å, which ranks 0.15 J/m² behind: contact potential +1.69 eV and work of separation 3.66 J/m², with a bare work function of 5.38 eV for NiS and S–Nb nearest across (its joined cell's furthest atom, of Ni, moved 1.70 Å; less sure, for a rearranged joined cell)", "in the same DFT with NiS ending in S, Ni at 0.3 Å, NiS at 1.6 Å, Ni at 2.8 Å, which ranks 0.17 J/m² behind: contact potential +1.93 eV and work of separation 3.67 J/m², with a bare work function of 5.62 eV for NiS and S–Nb nearest across (its joined cell's furthest atom, of Ni, moved 1.48 Å; less sure, for a rearranged joined cell and the start of a reaction or of mixing)", "another pair of endings ties with the first, in this ranking or in the potential's alone, so its values could have come first"], "bonding": "shortest distance across 2.41 Å (S–Nb, the film's atom first); contacts within 1.17 times their covalent radii and 0.7 Å of both atoms' shortest: S–Nb 19.1 per nm² at 2.41–2.89 Å, Ni–Nb 23.8 per nm² at 2.45–3.16 Å, Ni–Sn 3.6 per nm² at 2.54–2.60 Å", "structure": {"cell_A": [[5.291, 5.291, 0.0], [-10.582, 5.291, 0.0], [0.0, 0.0, 40.32]], "symbols": "Nb Nb Sn Nb Nb Nb Sn Nb Nb Nb Sn Nb Nb Nb Sn Nb Nb Nb Sn Nb Nb Nb Sn Nb Nb Nb Sn Nb Nb Nb Sn Nb Nb Nb Sn Nb Nb Nb Sn Nb Nb Nb Sn Nb Nb Nb Sn Nb Nb Nb Sn Nb Nb Nb Sn Nb Nb Nb Sn Nb Ni S Ni S S Ni Ni S Ni S S Ni Ni S Ni S S Ni Ni S Ni S S Ni Ni S Ni S S Ni Ni S Ni S S Ni Ni S Ni S S Ni Ni S Ni S S Ni Ni S Ni S S Ni Ni S Ni S S Ni Ni S Ni S S Ni Ni S Ni S S Ni Ni S Ni S S Ni Ni S Ni S S Ni Ni S Ni S S Ni", "substrate_atoms": 60, "positions_from_the_learned_potential_A": [[-4.05, 5.28, 7.45], [-1.25, 5.28, 7.46], [-2.65, 7.93, 7.15], [-5.3, 7.93, 8.48], [-2.65, 6.61, 9.85], [-7.94, 3.97, 9.85], [-5.29, 5.29, 10.0], [-5.29, 7.93, 11.2], [-3.97, 5.29, 12.54], [-1.32, 5.29, 12.54], [-2.65, 7.94, 12.54], [-5.29, 7.94, 13.84], [-2.65, 6.58, 15.16], [-7.93, 3.97, 15.18], [-5.28, 5.28, 15.14], [-5.3, 7.96, 16.53], [-4.06, 5.24, 17.82], [-1.29, 5.27, 17.83], [-2.72, 7.84, 17.73], [-5.25, 8.04, 19.25], [-9.34, 5.28, 7.45], [-6.54, 5.28, 7.46], [-7.94, 7.93, 7.15], [-0.0, 2.64, 8.48], [-7.94, 6.61, 9.85], [2.64, 3.97, 9.85], [-5.29, 10.58, 10.0], [-0.0, 2.64, 11.2], [-9.26, 5.29, 12.54], [-6.61, 5.29, 12.54], [2.65, 2.65, 12.54], [-0.0, 2.67, 13.86], [-7.93, 6.62, 15.17], [2.64, 4.0, 15.16], [-10.55, 5.31, 15.13], [-0.01, 2.66, 16.61], [-9.26, 5.31, 17.82], [-6.64, 5.34, 17.69], [-7.91, 7.95, 17.75], [0.07, 2.53, 19.41], [1.24, 5.28, 7.45], [4.04, 5.28, 7.46], [-2.65, 2.64, 7.15], [-0.0, 7.93, 8.48], [2.64, 6.61, 9.85], [-2.65, 3.97, 9.85], [0.0, 5.29, 10.0], [-0.0, 7.93, 11.2], [1.32, 5.29, 12.54], [3.97, 5.29, 12.54], [-2.65, 2.65, 12.54], [-0.0, 7.93, 13.88], [-2.65, 1.36, 15.22], [-2.65, 3.95, 15.23], [-0.01, 5.3, 15.18], [-5.34, 2.67, 16.65], [1.34, 5.26, 17.78], [3.97, 5.3, 17.61], [-2.69, 2.63, 17.93], [-5.73, 3.07, 19.43], [2.03, 6.18, 32.42], [-5.94, 4.76, 33.17], [-4.44, 3.92, 31.76], [-1.66, 1.9, 31.4], [-4.29, 4.66, 29.73], [0.5, 6.28, 29.39], [-2.7, 4.19, 28.15], [-3.17, 2.05, 28.15], [0.48, 6.28, 26.9], [-4.21, 4.69, 26.55], [-2.09, 2.04, 25.0], [-3.76, 3.63, 24.68], [1.54, 6.8, 23.45], [-5.25, 4.73, 23.36], [-3.67, 3.61, 22.25], [-2.2, 1.99, 21.84], [-4.05, 4.58, 20.27], [0.47, 6.13, 20.14], [-7.49, 6.18, 32.42], [0.41, 4.76, 33.17], [1.91, 3.92, 31.76], [-5.89, 7.19, 31.4], [2.05, 4.66, 29.73], [-9.03, 6.28, 29.39], [3.65, 4.19, 28.15], [-7.4, 7.34, 28.15], [-9.05, 6.28, 26.9], [2.13, 4.69, 26.55], [-6.34, 7.3, 24.93], [2.61, 3.61, 24.64], [-8.09, 6.79, 23.49], [1.12, 4.67, 23.36], [2.62, 3.55, 22.13], [-6.26, 7.48, 21.44], [1.87, 4.49, 20.06], [-7.97, 6.88, 20.04], [-1.14, 6.18, 32.42], [-9.11, 4.76, 33.17], [-7.61, 3.92, 31.76], [0.46, 7.19, 31.4], [-7.47, 4.66, 29.73], [-2.68, 6.28, 29.39], [-5.87, 4.19, 28.15], [-1.05, 7.34, 28.15], [-2.7, 6.28, 26.9], [-7.39, 4.69, 26.55], [0.02, 7.32, 24.99], [-6.89, 3.63, 24.64], [-1.66, 6.85, 23.41], [-8.42, 4.69, 23.4], [-6.92, 3.69, 22.08], [-0.04, 7.39, 21.81], [-7.72, 4.64, 19.91], [-2.82, 6.39, 19.87], [-0.09, 0.89, 32.42], [-2.76, 4.76, 33.17], [-1.26, 3.92, 31.76], [1.52, 1.9, 31.4], [-1.12, 4.66, 29.73], [-1.62, 0.99, 29.39], [0.48, 4.19, 28.15], [0.01, 2.05, 28.15], [-1.64, 0.99, 26.9], [-1.04, 4.69, 26.55], [1.04, 2.06, 25.01], [-0.55, 3.62, 24.63], [-0.59, 1.51, 23.4], [-2.06, 4.71, 23.43], [-0.63, 3.61, 22.07], [1.03, 1.99, 21.69], [-1.13, 4.73, 20.18], [3.06, 6.35, 19.91], [-4.32, 6.18, 32.42], [3.59, 4.76, 33.17], [-5.5, 9.21, 31.76], [-2.72, 7.19, 31.4], [-5.35, 9.95, 29.73], [-5.85, 6.28, 29.39], [-3.76, 9.48, 28.15], [-4.22, 7.34, 28.15], [-5.87, 6.28, 26.9], [-5.27, 9.98, 26.55], [-3.15, 7.36, 25.0], [-4.84, 8.91, 24.65], [-4.8, 6.83, 23.41], [4.3, 4.66, 23.27], [-4.66, 8.93, 22.13], [-3.16, 7.35, 21.77], [5.02, 5.19, 19.81], [-5.84, 5.68, 20.26]], "relaxed_positions_A": [[-4.05, 5.28, 7.45], [-1.25, 5.28, 7.46], [-2.65, 7.93, 7.15], [-5.3, 7.93, 8.48], [-2.65, 6.61, 9.85], [-7.94, 3.97, 9.85], [-5.29, 5.29, 10.0], [-5.29, 7.93, 11.2], [-3.97, 5.29, 12.54], [-1.32, 5.29, 12.54], [-2.65, 7.94, 12.54], [-5.28, 7.92, 13.85], [-2.63, 6.56, 15.14], [-7.93, 3.97, 15.19], [-5.28, 5.27, 15.15], [-5.3, 7.94, 16.58], [-4.02, 5.2, 17.82], [-1.28, 5.24, 17.83], [-2.7, 7.81, 17.71], [-5.22, 7.97, 19.33], [-9.34, 5.28, 7.45], [-6.54, 5.28, 7.46], [-7.94, 7.93, 7.15], [-0.0, 2.64, 8.48], [-7.94, 6.61, 9.85], [2.64, 3.97, 9.85], [-5.29, 10.58, 10.0], [-0.0, 2.64, 11.2], [-9.26, 5.29, 12.54], [-6.61, 5.29, 12.54], [2.65, 2.65, 12.54], [-0.01, 2.64, 13.85], [-7.92, 6.58, 15.16], [2.64, 3.97, 15.19], [-10.56, 5.29, 15.14], [-0.01, 2.64, 16.62], [-9.26, 5.26, 17.83], [-6.62, 5.33, 17.7], [-7.94, 7.89, 17.76], [0.05, 2.46, 19.41], [1.24, 5.28, 7.45], [4.04, 5.28, 7.46], [-2.65, 2.64, 7.15], [-0.0, 7.93, 8.48], [2.64, 6.61, 9.85], [-2.65, 3.97, 9.85], [0.0, 5.29, 10.0], [-0.0, 7.93, 11.2], [1.32, 5.29, 12.54], [3.97, 5.29, 12.54], [-2.65, 2.65, 12.54], [-0.01, 7.91, 13.87], [-2.64, 1.31, 15.19], [-2.66, 3.95, 15.22], [-0.0, 5.28, 15.18], [-5.33, 2.65, 16.65], [1.34, 5.22, 17.78], [3.96, 5.24, 17.66], [-2.66, 2.57, 17.85], [-5.7, 3.02, 19.44], [2.04, 6.23, 32.41], [-5.93, 4.81, 33.16], [-4.43, 3.98, 31.76], [-1.65, 1.95, 31.4], [-4.28, 4.72, 29.72], [0.51, 6.33, 29.38], [-2.69, 4.24, 28.15], [-3.15, 2.11, 28.15], [0.49, 6.33, 26.89], [-4.2, 4.74, 26.55], [-2.07, 2.08, 24.99], [-3.75, 3.69, 24.68], [1.52, 6.86, 23.45], [-5.27, 4.79, 23.34], [-3.71, 3.65, 22.22], [-2.21, 2.05, 21.83], [-4.04, 4.66, 20.23], [0.45, 6.13, 20.14], [-7.48, 6.23, 32.41], [0.42, 4.81, 33.16], [1.92, 3.98, 31.76], [-5.88, 7.24, 31.4], [2.07, 4.72, 29.72], [-9.02, 6.33, 29.38], [3.66, 4.24, 28.15], [-7.39, 7.4, 28.15], [-9.04, 6.33, 26.89], [2.15, 4.74, 26.55], [-6.32, 7.37, 24.95], [2.61, 3.67, 24.64], [-8.01, 6.86, 23.47], [1.08, 4.73, 23.38], [2.55, 3.63, 22.13], [-6.39, 7.45, 21.46], [1.93, 4.55, 20.13], [-8.05, 6.74, 20.03], [-1.13, 6.23, 32.41], [-9.1, 4.81, 33.16], [-7.6, 3.98, 31.76], [0.47, 7.24, 31.4], [-7.46, 4.72, 29.72], [-2.67, 6.33, 29.38], [-5.86, 4.24, 28.15], [-1.04, 7.4, 28.15], [-2.69, 6.33, 26.89], [-7.38, 4.74, 26.55], [0.03, 7.4, 25.01], [-6.9, 3.69, 24.64], [-1.69, 6.88, 23.42], [-8.41, 4.76, 23.38], [-6.93, 3.71, 22.1], [-0.07, 7.37, 21.86], [-7.69, 4.53, 19.83], [-2.77, 6.42, 19.9], [-0.07, 0.94, 32.41], [-2.75, 4.81, 33.16], [-1.25, 3.98, 31.76], [1.53, 1.95, 31.4], [-1.11, 4.72, 29.72], [-1.61, 1.04, 29.38], [0.49, 4.24, 28.15], [0.02, 2.11, 28.15], [-1.63, 1.04, 26.89], [-1.03, 4.74, 26.55], [1.07, 2.1, 24.99], [-0.56, 3.67, 24.63], [-0.6, 1.55, 23.39], [-2.09, 4.75, 23.41], [-0.61, 3.66, 22.1], [1.02, 2.0, 21.72], [-1.09, 4.69, 20.17], [3.09, 6.37, 19.92], [-4.31, 6.23, 32.41], [3.6, 4.81, 33.16], [-5.49, 9.27, 31.76], [-2.7, 7.24, 31.4], [-5.34, 10.01, 29.72], [-5.84, 6.33, 29.38], [-3.74, 9.53, 28.15], [-4.21, 7.4, 28.15], [-5.86, 6.33, 26.89], [-5.26, 10.03, 26.55], [-3.15, 7.42, 25.0], [-4.82, 8.97, 24.63], [-4.79, 6.89, 23.41], [4.26, 4.71, 23.3], [-4.77, 8.99, 22.07], [-3.24, 7.42, 21.75], [5.06, 5.12, 19.86], [-5.91, 5.58, 20.43]], "largest_force_eV_per_A": 0.063}, "notes_on_the_results": {"warnings": ["Alone, the slab of NiS has rearranged, moving an atom of Ni by 1.3 Å. Its bare levels are that slab's, and the work is measured against it."]}, "run_times": ["structure search with the learned potential PET-MAD and D3 (150 atoms): 523 s on 16 vCPUs (AMD EPYC).", "r²SCAN+rVV10 relaxation of a slab in our DFT code, 7 runs (60 to 150 atoms): 77 to 874 s each on 16 vCPUs (AMD EPYC, Intel Xeon).", "r²SCAN+rVV10 single point of a slab in our DFT code, 3 runs (150 atoms): 338 to 478 s each on 60 vCPUs (Intel Xeon).", "r²SCAN+rVV10 single point of a slab in our DFT code, 4 runs (60 to 90 atoms): 139 to 265 s each on 16 vCPUs (AMD EPYC, Intel Xeon)."]}